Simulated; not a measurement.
{"formula": "Tl2SeO4", "space_group": "Pnma", "property": "relaxed structure and formation energy", "method": {"name": "r²SCAN", "program": "our DFT code", "known_error": "On oxides and halides in our tests, it missed measured formation enthalpies by 0.07 eV per atom and volumes by 1% on average. Its competing phases and elements may have used any of our builds. Put on one zero, their energies agreed within 0.13 meV per atom in nine of ten, but about one magnetic run in fifty ended in another state."}, "notes": ["A learned potential took the relaxation's first steps, and DFT finished it. No distortion of lower symmetry was looked for, except any that an order of spins or orbitals brings, so the crystal may be unstable against one.", "The values with spin–orbit coupling rest on a further run, with no atom moved. All the others leave it out. In our tests on six compounds, our DFT code and VASP differed by 0.01 eV per atom on average in the coupling's effect on the formation energy.", "The hull is built from a list of measured and predicted phases of these elements, in the same method. Most of those were relaxed by a learned potential and then loosely by DFT, which in a few left the potential's cell as it was.", "Without spin–orbit coupling, which lowers free atoms of Tl, Pb, Bi and Po, the cohesive energy is too high.", "A label such as Tl1 counts that element's sites, in the structure's order.", "The formation energy is relative to hcp Tl, trigonal Se and O₂ molecules.", "The gap in r²SCAN is typically 20 to 30% too narrow, by our tests.", "With spin–orbit coupling a gap in r²SCAN is usually too narrow, so it needn't be nearer the real one than the gap without."], "caution": "Some of these results are doubtful; see the notes after them.", "values": {"formation_energy_eV_per_atom": -0.908, "energy_above_hull_meV_per_atom": 0, "cohesive_energy_eV_per_atom": 3.49, "band_gap_eV": 3.82, "gap_is_direct": true, "least_direct_gap_eV": 3.82, "density_g_per_cm3": 6.92, "volume_Å3_per_atom": 18.91, "magnetic_order": "none", "formation_energy_with_spin_orbit_eV_per_atom": -0.853, "band_gap_with_spin_orbit_eV": 3.63, "least_direct_gap_with_spin_orbit_eV": 3.66, "dimensions_of_bonding": 3, "is_polar": false, "nearest_neighbours_Å": {"Se–O": 1.65, "Tl–O": 2.65}, "neighbours": {"Tl1": "6 O (1 at 2.68, 4 at 2.92 and 1 at 2.99 Å) [2 more O at 3.25 Å]", "Tl2": "5 O (1 at 2.65, 2 at 2.84 and 2 at 3.01 Å) [2 more O at 3.39 Å]", "Se": "4 O (3 at 1.65 and 1 at 1.66 Å) [SeO₄ tetrahedron]", "O1": "1 Se at 1.66 Å and 4 Tl (1 at 2.68, 1 at 2.99 and 2 at 3.01 Å)", "O2": "1 Se at 1.65 Å and 1 Tl at 2.65 Å (Se–O–Tl 165°)", "O3": "1 Se at 1.65 Å and 3 Tl (1 at 2.84 and 2 at 2.92 Å)"}, "shortest_distances_of_other_pairs_Å": {"Tl–Tl": 3.89}, "lowest_mixture_of_other_formulas": [{"formula": "Tl3(SeO4)2", "space_group": "R-3m", "share_of_atoms": 0.531, "formation_energy_eV_per_atom": -0.826, "structure_is_from": "Alexandria"}, {"formula": "Tl2SeO3", "space_group": "P2_1/c", "share_of_atoms": 0.367, "formation_energy_eV_per_atom": -0.916, "structure_is_from": "OQMD"}, {"formula": "Tl2O3", "space_group": "Ia-3", "share_of_atoms": 0.102, "formation_energy_eV_per_atom": -0.783, "structure_is_from": "the Materials Project"}], "energy_above_that_mixture_meV_per_atom": -53}, "measured": ["Measured at 30 K: a = 7.938 Å, b = 6.084 Å and c = 10.965 Å (Journal of Solid State Chemistry 177, 1127, 2004; COD 1533173). The relaxed volume is the same. In the measured cell, the relaxed fractional coordinates put the farthest atom 0.32 Å from its measured place.", "Measured: density 6.875 g/cm³ (orthorhombic, 298 K).", "Measured: formation enthalpy -151 kcal/mol (298 K).", "Measured: formation enthalpy -0.935 eV/atom (298 K).", "Measured: formation enthalpy -635.8 kJ/mol (298.15 K, solubility measurements).", "Measured: volume 18.84 Å³/atom (291 K, diffraction).", "Measured: volume 18.91 Å³/atom (diffraction)."], "structure": {"cell": {"a": 8.008, "b": 5.873, "c": 11.26}, "sites": [["Tl", "4c", 0.0156, 0.25, 0.2226], ["Tl", "4c", 0.3251, 0.25, 0.9184], ["Se", "4c", 0.2932, 0.25, 0.5712], ["O", "4c", 0.2541, 0.25, 0.4265], ["O", "4c", 0.4951, 0.25, 0.5986], ["O", "8d", 0.2074, 0.0176, 0.6275]], "relaxed_in": "r²SCAN", "before_relaxation": {"source": "a calculated one from the Materials Project", "space_group": "Pnma", "cell": {"a": 7.961, "b": 5.845, "c": 11.343}, "sites": [["Tl", "4c", 0.0259, 0.25, 0.2264], ["Tl", "4c", 0.3221, 0.25, 0.9116], ["Se", "4c", 0.287, 0.25, 0.5714], ["O", "4c", 0.2724, 0.25, 0.4249], ["O", "4c", 0.4844, 0.25, 0.6166], ["O", "8d", 0.1912, 0.0153, 0.6197]]}}, "notes_on_the_results": {"notes": ["Through its 6 O, Tl1 shares faces with 2 Tl, edges with 2 Tl, and corners with 4 Tl (Tl–O–Tl 81 to 98°) and 6 Se. Through its 5 O, Tl2 shares edges with 2 Tl and 2 Se, and corners with 6 Tl (Tl–O–Tl 81 to 155°) and 1 Se. Through its 4 O, Se shares edges with 2 Tl, and corners with 7 Tl.", "Another structure of this formula, one from the Materials Project in space group P2_12_12_1, lies 2 meV per atom below the crystal, which counts as a tie, and has nearly the same volume.", "No moments survive from a start with parallel spins.", "The band gap is direct, at a point near k = (0.36, 0, 0). The conduction bands are as low at a point near k = (0.5, 0.33, 0), to within 0.01 eV. Here k is in the reciprocal axes of the conventional cell.", "Its band edges weren't searched for again with spin–orbit coupling, so its gap with that may be too wide."]}, "run_times": {"relaxation_and_ground_state": ["The learned potential PET-MAD, first guess at the structure, which DFT may not use (28 atoms): 17 s on 4 vCPUs (AMD EPYC).", "Our DFT code, r²SCAN single point, 2 runs (28 atoms): 14 s (12 k-points) and 35 s (16 k-points, spin-polarised) on 4 vCPUs (AMD EPYC).", "Our DFT code, r²SCAN relaxation, 2 runs (28 atoms): 14 s (80 k-points, 2 steps) and 23 s (16 k-points, 10 steps) on 16 vCPUs (AMD EPYC).", "Our DFT code, r²SCAN single point with band energies, 2 runs (28 atoms, 16 k-points): 11 s (bands at 13 k-points) and 19 s (bands at 60 k-points) on 16 vCPUs (AMD EPYC).", "Our DFT code, r²SCAN+SOC single point with band energies (28 atoms, 12 k-points, bands at 15 k-points): 25 s on 16 vCPUs (AMD EPYC).", "Together these used 29 vCPU-minutes."]}}